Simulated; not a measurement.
{"formula": "Ca2YPd3", "space_group": "Cmmm", "property": "Bader charges", "method": {"name": "r²SCAN, with Bader's analysis of the density", "program": "our DFT code", "known_error": "In our tests on over 100 crystals, our DFT code's and VASP's mean charges of an element differed by 0.01 e in the median, and by about 0.3 e at most, in perchlorates, where our DFT code's match a calculation with all the electrons."}, "notes": ["A Bader charge is not an oxidation state: in a salt it's usually smaller, and in an alloy it also counts how the atoms share the space.", "Our own script averages the atoms' charges, and gives any maximum of the density on a bond between two like atoms of a non-metal or metalloid to those atoms.", "Electrons between the atoms, as in an electride, count as an atom's unless the density has a maximum there."], "values": {"mean_charges_e": {"Ca": 1.33, "Y": 1.66, "Pd": -1.44}, "mean_basin_volumes_Å3": {"Ca": 13.7, "Y": 15.2, "Pd": 28.9}}, "structure": {"cell": {"a": 4.947, "b": 14.852, "c": 7.051}, "sites": [["Ca", "2a", 0, 0, 0], ["Ca", "2d", 0, 0, 0.5], ["Ca", "4i", 0, 0.3333, 0], ["Y", "4j", 0, 0.3366, 0.5], ["Pd", "4l", 0, 0.5, 0.2569], ["Pd", "8n", 0, 0.1728, 0.2689]], "relaxed_in": "r²SCAN", "starting_structure": "a calculated one from the Alexandria database"}, "ground_state": {"method": "r²SCAN", "program": "our DFT code", "energy_above_hull_meV_per_atom": 0, "magnetic_order": "none"}, "run_times": {"this_property": ["Our DFT code, r²SCAN single point with Bader charges (12 atoms, 360 k-points): 11 s on 16 vCPUs (AMD EPYC)."]}}